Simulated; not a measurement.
{"property": "the formation energy and dipole of a step, from a vicinal face", "crystal": "fcc Ni", "terrace": "(111)", "step": "the open step along [11-2]", "vicinal_face": "(354)", "PBEsol_sizes_ang": {"terraces' width": 9.79, "step's period": 4.24, "step's height": 2.0}, "series": ["The open step along [11-2] on Ni(111), by the terraces' width", "The open step along [11-2] between (111) terraces, on the (354) faces of fcc crystals, by the crystal"], "method": "Plane-wave PAW DFT in VASP 6.6.1, in r²SCAN+rVV10, PBEsol, RPBE and LDA, with the dataset Ni (made for PBE), a cutoff of 400 eV and 0.3 eV of first-order Methfessel–Paxton smearing, from which the energies are extrapolated to none. In rVV10, b is 11.95. PBEsol relaxed the atoms, keeping their symmetry, until no force passed 0.009 eV/Å, with rough real-space projectors and 18 k-points in the whole zone. Each method's energy is a single point on that structure, stretched to the method's own bulk lattice, on 92 k-points in PBEsol and as dense a mesh in the others. Each slab's energy includes a small correction for the truncation of its Ewald sum. The runs began ferromagnetic, with collinear spins. There is no spin–orbit, zero-point or thermal term. No reconstruction was tried, though some real faces and edges have one.", "definitions": "A vicinal face is a regular staircase of terraces and steps, each one layer high. The step's energy is the face's energy less that of its terraces, for each period or length of step, so it includes the steps' interaction at this spacing. The terraces' part is read from a straight line through the energies of relaxed flat slabs of 4 to 13 layers, whose single points have 2025 k-points, at as many Ni atoms for the area projected on the terrace. That fit, and the mean that gives the terrace's work function, weight the thicker slabs more. The dipole is the fall in the work function from the flat terrace's, times the face's area for each period of step and the vacuum's permittivity, and is positive with its positive end outward. Each slab was cut from the bulk crystal with a centre of inversion, so that its two faces are alike, and no atom is held. Lengths are in Å, and atoms are listed from the outermost in. Neighbours are those within 2.94 Å as cut. An atom's move and the mean change in its distances to them are from the slab as cut. Its d centre is the mean energy of its filled d states, relative to the Fermi level. Its moment is that within its PAW sphere.", "known_errors": "This method missed our check against 13 measured step energies, some of which are free energies at high temperature. r²SCAN+rVV10's median error was 17% (PBEsol 11%, LDA 14%, RPBE 41%), within our mark of 20%, but only 61% of clearly different pairs came in the right order, where we asked for 80%. Its eight values on Cu, Ag, Pt and Pb were all within 20%, and two on TiN(100) within 31%. On Nb(110) it was five times the measured value, whose surface probably held oxygen. Its dipoles were 28% under the measured one on Cu(111), and 76% under on Pt(111). In PBEsol tests, steps' energies on Cu(111), Cu(100), Ru(0001), Mo(110) and Ir(111) stayed within ±1.5% in slabs 16 to 24 Å thick. Al's were up to 17% higher at 18 Å than at 24 Å with a denser k-mesh and wider smearing, and their dipoles were up to 3.5 times as large, or of the other sign. From 24 to 36 Å, four of Al's then stayed within ±3%, though their dipoles still moved by 10 to 28%. One on Ir(110) varied by ±9% from 18 to 30 Å, one on Pb(100) by ±10% from 18 to 24 Å, and one on Pb(111) by ±13% from 18 to 36 Å. On wide terraces of Cu and Ag, a k-mesh 1.7 times as dense each way moved them by 1 to 3%. Relaxing in each method moved those on Cu, Ru, Mo and TiN(100) by at most 0.5%. None of 13 steps found a lower structure when shaken in a cell twice as long.", "step_energy_meV_per_period": {"r²SCAN+rVV10": 885, "PBEsol": 854, "RPBE": 689, "LDA": 903}, "step_energy_meV_per_ang": {"r²SCAN+rVV10": 208.3, "PBEsol": 201.4, "RPBE": 158.2, "LDA": 215.3}, "agreement": "The methods agree on its sign, and their range is 26% of their mean.", "changes_in_PBEsol's_energy_per_period_in_numerical_checks": {"a slab about 13 Å thick in place of 18": "+0 meV (0%)", "a k-mesh about 1.25 times as coarse each way": "-2 meV (0%)", "the two flat slabs of the nearest thicknesses in place of the line through all": "-1 meV (0%)"}, "vicinal_face's_surface_energy_J_per_m2": {"r²SCAN+rVV10": 2.71, "PBEsol": 2.574, "RPBE": 1.896, "LDA": 2.798}, "vicinal_face's_work_function_eV": {"PBEsol": 4.93, "RPBE": 4.58, "LDA": 5.23}, "step_dipole_debye_per_period": {"PBEsol": 0.319, "RPBE": 0.29, "LDA": 0.308}, "left_out": "That work function and the dipole aren't given in r²SCAN+rVV10, where the runs met their tolerance on the energy before the densities had settled enough for those.", "change_in_PBEsol's_dipole_on_the_thinner_slab": "-0.002 debye (0%)", "in_PBEsol": {"missing_neighbours_per_period_beyond_the_terraces'": 4.0, "estimate_from_the_terrace's_energy_and_square_roots_of_neighbour_counts_meV_per_period": 1134, "fall_in_the_step's_energy_by_relaxation_meV_per_period": 103, "slab": {"face": "(354)", "atoms": {"Ni": 72}, "thickness_in_the_terrace's_layers": 9.0, "cell_ang": [[4.24, 0.0, 0.0], [-1.413, 9.994, 0.0], [0.0, 0.0, 29.4]], "upper_face's_atoms_that_lack_neighbours": ["Ni at 0.35 2.53 23.26; 6 neighbours; moved by +0.00 -0.07 -0.13; bonds -2.7%; d centre -1.62 eV; 0.77 μB", "Ni at 2.47 1.37 23.06; 8 neighbours; moved by +0.00 -0.03 -0.08; bonds -1.2%; d centre -1.77 eV; 0.72 μB", "Ni at 0.35 0.19 22.85; 9 neighbours; moved by +0.00 -0.01 -0.05; bonds -0.8%; d centre -1.83 eV; 0.67 μB", "Ni at 1.06 8.99 22.62; 9 neighbours; moved by +0.00 +0.00 -0.04; bonds -0.6%; d centre -1.82 eV; 0.68 μB", "Ni at -1.06 7.81 22.38; 9 neighbours; moved by +0.00 +0.01 -0.03; bonds -0.6%; d centre -1.83 eV; 0.68 μB", "Ni at 1.06 6.62 22.15; 9 neighbours; moved by +0.00 +0.02 -0.02; bonds -0.6%; d centre -1.82 eV; 0.68 μB", "Ni at 3.18 5.42 21.93; 9 neighbours; moved by +0.00 +0.02 +0.01; bonds -0.4%; d centre -1.81 eV; 0.69 μB", "Ni at 1.05 4.23 21.72; 10 neighbours; moved by -0.01 +0.03 +0.04; bonds -0.1%; d centre -1.90 eV; 0.66 μB", "Ni at 3.15 3.05 21.47; 11 neighbours; moved by -0.03 +0.05 +0.03; bonds -0.2%; d centre -2.01 eV; 0.64 μB"]}}, "terrace's_surface_energy_J_per_m2": {"r²SCAN+rVV10": 2.426, "PBEsol": 2.298, "RPBE": 1.683, "LDA": 2.5}, "terrace's_work_function_eV": {"r²SCAN+rVV10": 4.96, "PBEsol": 5.21, "RPBE": 4.83, "LDA": 5.5}, "bulk_lattices_ang": {"r²SCAN+rVV10": {"a": 3.47}, "PBEsol": {"a": 3.462}, "RPBE": {"a": 3.554}, "LDA": {"a": 3.426}}, "bulk_moments_muB": {"r²SCAN+rVV10": 0.73, "PBEsol": 0.63, "RPBE": 0.66, "LDA": 0.6}, "run_times": ["r²SCAN+rVV10 fit of a bulk lattice, in VASP (1 atoms): 470 s on 16 vCPUs (AMD EPYC).", "PBEsol fit of a bulk lattice, in VASP (1 atoms): 123 s on 16 vCPUs (AMD EPYC).", "RPBE fit of a bulk lattice, in VASP (1 atoms): 62 s on 16 vCPUs (Intel Xeon).", "LDA fit of a bulk lattice, in VASP (1 atoms): 122 s on 16 vCPUs (AMD EPYC).", "PBEsol relaxation of a slab, in VASP, 2 runs (52 to 72 atoms): 2,544 to 6,798 s each on 32 vCPUs (AMD EPYC).", "r²SCAN+rVV10 single point of a slab, in VASP (72 atoms): 34,205 s on 32 vCPUs (AMD EPYC).", "PBEsol relaxation of a slab, in VASP, 10 runs (4 to 13 atoms): 81 to 776 s each on 16 vCPUs (AMD EPYC).", "r²SCAN+rVV10 single point of a slab, in VASP, 12 runs (4 to 13 atoms): 374 to 4,939 s each on 16 vCPUs (AMD EPYC, Intel Xeon).", "PBEsol single point of a slab, in VASP, 3 runs (52 to 72 atoms): 7,777 to 16,721 s each on 32 vCPUs (AMD EPYC).", "PBEsol single point of a slab, in VASP, 10 runs (4 to 13 atoms): 95 to 1,869 s each on 16 vCPUs (AMD EPYC).", "RPBE single point of a slab, in VASP (72 atoms): 19,596 s on 32 vCPUs (AMD EPYC).", "RPBE single point of a slab, in VASP, 10 runs (4 to 13 atoms): 90 to 1,719 s each on 16 vCPUs (AMD EPYC).", "LDA single point of a slab, in VASP (72 atoms): 23,726 s on 32 vCPUs (AMD EPYC).", "LDA single point of a slab, in VASP, 12 runs (4 to 13 atoms): 121 to 2,387 s each on 16 vCPUs (AMD EPYC, Intel Xeon)."]}